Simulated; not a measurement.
{"formula": "LiYb2Cl5", "space_group": "C2/c", "property": "large polarons", "method": {"name": "r²SCAN, by Fröhlich's model and Feynman's solution of it, from the band masses, the Born charges and the vibrations at Γ", "program": "dft", "known_error": "In our tests on six simple semiconductors and halides, the electrons' coupling lay within 20% of the value that follows from measurements in five (listed by Devreese, arXiv:cond-mat/0004497) and was half of it in CuCl (whose measured phonon we took from memory), and holes, edges of d or f bands and compounds of Pb, Bi or Po weren't tested."}, "notes": ["Masses are in electron masses, at the polar phonons' energy from each band edge, and α is the Fröhlich coupling. The model leaves out short-range forces, which can trap a carrier whatever its α.", "Here k is in the reciprocal vectors of the cell that is given.", "The values leave out spin–orbit coupling.", "The remaining notes are on the crystal's structure and ground state.", "r²SCAN binds trivalent Yb too weakly, by about 0.6 eV for each Yb atom beyond its usual error, and divalent YbCl₂ by 0.4, in our tests against measurement.", "r²SCAN puts ytterbium's filled 4f states too high, so the real gap may be much wider than r²SCAN's.", "With spin–orbit coupling a gap in r²SCAN is usually too narrow, so it needn't be nearer the real one than the gap without."], "values": {"electron_frohlich_coupling": 2.73, "electron_polaron_binding_meV": 72, "electron_polaron_mass_m_e": 0.66, "hole_frohlich_coupling": null, "hole_polaron_binding_meV": null, "hole_polaron_mass_m_e": null, "mean_longitudinal_polar_phonon_meV": 25}, "structure": {"cell": {"a": 15.224, "b": 6.469, "c": 7.112, "beta": 95.66}, "sites": [["Li", "4c", 0.25, 0.25, 0], ["Yb", "8f", 0.1036, 0.2257, 0.5697], ["Cl", "4e", 0, 0.0681, 0.25], ["Cl", "8f", 0.0915, 0.3812, 0.925], ["Cl", "8f", 0.219, 0.0727, 0.3159]], "relaxed_in": "r²SCAN", "starting_structure": "a calculated one from the Materials Project"}, "ground_state": {"method": "r²SCAN", "program": "dft", "energy_above_hull_meV_per_atom": 6, "magnetic_order": "none"}, "notes_on_the_results": {"notes": ["ε∞ is 3.62 and ε₀ is 11.5, and 1/ε∞ − 1/ε₀, as a mean over directions, is 0.187. The longitudinal polar modes that screen most lie between 13 and 41 meV. One mean stands for them only roughly.", "Electrons, at Γ: the conductivity mass is 0.38, and α uses ⟨√m⟩² = 0.38. Summed over the polar modes, α is 2.73, and with a mean phonon of 25 meV the length √(ħ/2mω) is 20.0 Å. The polaron is bound by 71.6 meV, and its mass is 0.66.", "Holes, at the zone-boundary point k = (0.5, 0.5, 0): their bands are flat in some direction, so they have no mass, and the model doesn't apply.", "A semilocal functional puts the filled 4f levels of Yb too high, which tends to make the screening too strong. A hole in those levels may really stay on one atom, which the model leaves out."]}, "run_times": {"this_property": ["r²SCAN DFPT Γ-point phonons, permittivity and Born charges with their ground state (16 atoms, 48 k-points, 48-point k-mesh for the field's response in a reduced basis): 15 min on 16 vCPUs (AMD EPYC).", "r²SCAN single point with band energies, 2 runs (16 atoms, 36 k-points): 17 s (bands at 189 k-points) and 22 s (bands at 105 k-points) on 16 vCPUs (AMD EPYC).", "Together these used 4.0 vCPU-hours."]}}